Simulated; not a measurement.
{"formula": "Ca2Co2Ge2C", "space_group": "C2/m", "property": "relaxed structure and formation energy", "method": {"name": "r²SCAN", "program": "dft", "known_error": "On magnetic metals in our tests, it missed measured formation enthalpies by 0.08 eV per atom and volumes by 2% on average. Its competing phases and elements may have used any of our builds. Put on one zero, their energies agreed within 0.13 meV per atom in nine of ten, but about one magnetic run in fifty ended in another state."}, "notes": ["A learned potential took the relaxation's first steps, and DFT finished it. No distortion of lower symmetry was looked for, except any that an order of spins or orbitals brings, so the crystal may be unstable against one.", "The hull is built from a list of measured and predicted phases of these elements, in the same method. Most of those were relaxed by a learned potential and then loosely by DFT, which in a few left the potential's cell as it was.", "In our tests the cohesive energies of 22 transition metals missed by 0.4 eV per atom on average, and a compound carries its elements' errors in proportion.", "The states at the Fermi level are averaged over about 0.1 eV.", "Our list of phases has no other structure of this formula, so none was compared.", "r²SCAN puts the magnetic metals Cr, Fe and Co too low in energy beside many of their compounds, so one that has been made can seem unstable, most of all where that element is among its competing phases. In our tests, the formation energies of CoSb, Co₂P, Zr₂Co, HfCo₂, FeGe, FeSi and Cr₃Si lay about 0.1 to 0.2 eV per atom above measured ones, but those of Pt's alloys with Cr or Fe (CrPt₃, FePt, FePt₃ and Fe₃Pt) lay about as far below.", "r²SCAN can give a metal moments that are too large, or that the real one lacks, and can choose the wrong order."], "structure": {"cell": {"a": 10.798, "b": 4.028, "c": 6.963, "beta": 130.09}, "sites": [["Ca", "4i", 0.4401, 0, 0.7052], ["Co", "4i", 0.191, 0, 0.0875], ["Ge", "4i", 0.1655, 0, 0.7237], ["C", "2a", 0, 0, 0]], "relaxed_in": "r²SCAN", "before_relaxation": {"source": "a calculated one from the Alexandria database", "space_group": "C2/m", "cell": {"a": 10.807, "b": 4.035, "c": 7.011, "beta": 129.5}, "sites": [["Ca", "4i", 0.4396, 0, 0.7066], ["Co", "4i", 0.1905, 0, 0.0814], ["Ge", "4i", 0.1642, 0, 0.7185], ["C", "2a", 0, 0, 0]]}}, "values": {"formation_energy_eV_per_atom": -0.394, "energy_above_hull_meV_per_atom": 39, "cohesive_energy_eV_per_atom": 4.54, "band_gap_eV": 0.0, "states_at_fermi_level_per_eV_per_atom": 0.43, "unenhanced_sommerfeld_coefficient_mJ_per_K2_per_mol_of_atoms": 1.01, "density_g_per_cm3": 5.09, "volume_Å3_per_atom": 16.55, "magnetic_order": "antiferromagnetic", "kind_of_order_is_decided_in_this_method": true, "net_moment_μB_per_formula_unit": 0.0, "dimensions_of_bonding": 3, "is_polar": false, "nearest_neighbours_Å": {"Co–C": 1.73, "Co–Ge": 2.36, "Ca–C": 2.64}, "neighbours": {"Ca": "2 C at 2.64 Å (99° apart), 6 Co at 3.03 to 3.29 Å and 5 Ge (1 at 3.05, 2 at 3.10 and 2 at 3.14 Å) [1 more Ge at 3.48 Å]", "Co": "1 C at 1.73 Å, 3 Ge at 2.36 Å, 2 Co at 3.03 Å and 6 Ca at 3.03 to 3.29 Å", "Ge": "3 Co at 2.36 Å, 1 Ge at 2.85 Å and 5 Ca (1 at 3.05, 2 at 3.10 and 2 at 3.14 Å) [1 more Ca at 3.48 Å]", "C": "2 Co at 1.73 Å (180° apart) and 4 Ca at 2.64 Å [CCo₂Ca₄ octahedron, uneven bonds, angles 81 to 99°]"}, "shortest_distances_of_other_pairs_Å": {"Ca–Ca": 3.42}, "lowest_mixture_of_other_formulas": [{"formula": "CaGe", "space_group": "Cmcm", "share_of_atoms": 0.571, "formation_energy_eV_per_atom": -0.757, "structure_is_from": "the Materials Project"}, {"formula": "Co", "share_of_atoms": 0.286}, {"formula": "C", "share_of_atoms": 0.143}], "energy_above_that_mixture_meV_per_atom": 39}, "notes_on_the_results": {"notes": ["The formation energy is relative to fcc Ca, ferromagnetic fcc Co (lower in r²SCAN than its usual form), diamond Ge and graphite."]}, "run_times": {"relaxation_and_ground_state": ["The learned potential PET-OMat, first guess at the structure, which DFT may not use (7 atoms): 9 s on 4 vCPUs (Intel Xeon).", "r²SCAN single point, 6 runs (7 atoms): from 11 s (288 k-points, light settings) to 51 s (288 k-points, spin-polarised, light settings) on 4 vCPUs, summing to 2.5 min.", "r²SCAN single point, 12 runs (spin-polarised): from 11 s (14 atoms, 160 k-points, light settings) to 28 s (14 atoms, 378 k-points) on 16 vCPUs (AMD EPYC), summing to 3.2 min.", "r²SCAN relaxation, 2 runs (spin-polarised, 5 steps): 19 s (7 atoms, 360 k-points) and 26 s (14 atoms, 168 k-points) on 16 vCPUs (AMD EPYC).", "r²SCAN single point with band energies (14 atoms, 378 k-points, bands at 274 k-points, spin-polarised): 64 s on 16 vCPUs (AMD EPYC).", "Together these used 91 vCPU-minutes."]}}